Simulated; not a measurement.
{"formula": "Tl3USb3S8", "space_group": "R-3m", "property": "magnetic ground state among collinear orders", "method": {"name": "r²SCAN+rVV10", "program": "dft", "known_error": "On compounds of Ce, Yb and the actinides in our tests, it told rightly whether a magnet has a net moment or is an antiferromagnet in 29 of 41, and gave moments to 30 of 43 that have no magnetic order. Its competing phases and elements may have used any of our builds. Put on one zero, their energies agreed within 0.13 meV per atom in nine of ten, but about one magnetic run in fifty ended in another state."}, "notes": ["The moments are spins alone, and a site's is that within a sphere whose radius is about 0.4 of its atom's shortest bond.", "A label such as S2 counts that element's sites, in the structure's order.", "The values with spin–orbit coupling rest on a further run, with no atom moved and the spins started along c. All the others leave it out. A small change in an actinide's spin doesn't show that the coupling matters little.", "A partly filled 5f shell has several states in r²SCAN, and a calculation can end in one that is up to 0.1 eV per atom above the lowest, with another gap and another ranking of the magnetic orders.", "The moments on uranium are the spins alone, without the orbital moment, which opposes the spin and is usually as large or larger. The real moments on uranium, and their order, may be quite different, or they may vanish.", "r²SCAN puts the filled 5f levels of uranium too high and the empty ones too low, so the real gap may be much wider than r²SCAN's.", "The ground state's band edges weren't searched for again with spin–orbit coupling, so its gap with that may be too wide. The ground state's two gaps alone don't show whether spin–orbit coupling has inverted the bands.", "With spin–orbit coupling a gap in r²SCAN+rVV10 is usually too narrow, unless the bands are inverted, so it needn't be nearer the real one than the gap without."], "caution": "Some of these results are doubtful; see the notes after them.", "structure": {"cell": {"a": 7.999, "c": 22.064}, "sites": [["Tl", "9d", 0.5, 0, 0.5], ["U", "3a", 0, 0, 0], ["Sb", "9e", 0.5, 0, 0], ["S", "6c", 0, 0, 0.2643], ["S", "18h", 0.1647, 0.8353, 0.067]], "relaxed_in": "r²SCAN+rVV10", "starting_structure": "a calculated one from the Alexandria database"}, "values": {"magnetic_order": "antiferromagnetic", "kind_of_order_is_decided_in_this_method": true, "net_moment_μB_per_formula_unit": 0.0, "site_moments_μB": {"U": [1.91, -1.91], "S2": [0.03, -0.03]}, "with_spin_orbit": {"sizes_of_spin_moments_μB": {"U": 1.75}}, "without_it_on_the_same_k_points": {"sizes_of_spin_moments_μB": {"U": 1.91}}, "list_of_orders_from_another_structure_or_filling": [{"order": "the ground state's order (spins opposed in 2/3 of the U–U pairs at 7.97 Å and 1/3 at 8.71 Å)", "energy_meV_per_magnetic_atom": -324}, {"order": "spins opposed in 2/3 of the U–U pairs at 7.97 Å and 2/3 at 8.71 Å", "energy_meV_per_magnetic_atom": -323}, {"order": "parallel spins", "energy_meV_per_magnetic_atom": 0}, {"order": "spins opposed in none of the U–U pairs at 7.97 Å and all at 8.71 Å", "energy_meV_per_magnetic_atom": 1.8}]}, "ground_state": {"method": "r²SCAN+rVV10", "program": "dft", "energy_above_hull_meV_per_atom": 52}, "notes_on_the_results": {"notes": ["By their coarse meshes of k-points, the list's energies can be several meV off.", "Spins are opposed in 2/3 of the U–U pairs at 8.00 Å and in 1/3 at 8.68 Å. The spins form alternating (101) layers, 6.6 Å apart. With its spins parallel, the net moment is 2.00 μB per formula unit, which counts the spin outside the spheres too.", "This is the lowest state found from seven collinear starts. The list's distances and energies, per U, are from rougher runs with fewer k-points, on the structure to which parallel spins first relaxed. With the two compared states relaxed and with the full k-points, this state lies 1.1 meV per U below parallel spins. The list leaves out the state without moments, which lies at +914. In the list, the states at 0 and +1.8 are metals.", "Parallel spins gain 331 meV per U on leaving the crystal's symmetry, under which the electrons share a degenerate level's orbitals equally. That comes from filling some of those orbitals rather than others, together with the distortion, and mostly from the filling if the atoms hardly move. The comparison of the orders allows for it.", "Spin–orbit coupling, which the search of orders leaves out, splits an f shell's levels by itself, so the real crystal may gain nothing by distorting.", "In its magnetic order, a distortion strains the crystal by up to 0.4%, which is averaged out in the structure that is given.", "The list is from before parallel spins gained 331 meV per U, so its differences hold much of that gain, and aren't couplings of the spins."]}}